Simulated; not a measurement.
{"molecule": "RhClBr", "what": "The cross section and rate for the ionisation of bromochlororhodium by electrons, with its polarisability, in the gas", "formula": "BrClRh", "about": "Each species is calculated as one molecule in vacuum, in its lowest form found. Molecules are chosen to fill series, and some have never been made.", "series": ["The ions of MClBr, in the gas", "The ions of RhClX, in the gas", "The ions of RhClₙBr, in the gas", "The ions of RhCl₂₋ₙBrₙ, in the gas", "The ions of RhClBrₙ, in the gas"], "method": {"structure": "The lowest form found of the neutral, a quartet, from starts that the learned potential OrbMol-v2 proposed. It was relaxed in ωB97X-D3(BJ), in PySCF.", "cross_section": "The binary-encounter-Bethe (BEB) model of Kim and Rudd (Phys. Rev. A 50, 3954), a formula with no fitted constant, on the binding and kinetic energies of Hartree–Fock orbitals from PySCF 2.15.1. Those are in def2-TZVP. The level with the largest share (46%) of the orbital that ωB97X-D3(BJ)'s ion lacks is moved to ωB97M-V's vertical ionisation energy, as is any that lies above that, and the others keep Hartree–Fock's energies, which are often too deep. The rates depend strongly on those levels, so they're rougher than the peak. It's the total over all the ions that a collision gives, but leaves out excitation followed by autoionisation. Orbitals of like energies are listed together. Atoms beyond Ne have that basis uncontracted, and SBKJC core potentials, after Huo and Kim (Chem. Phys. Lett. 319, 576). Ionisation from those cores is left out.", "on_G₀W₀'s_levels": "The same sum, on ωB97X-D3(BJ)'s orbitals in that basis, with their binding energies from PySCF's G₀W₀ (density-fitted, by analytic continuation), and with no level moved. Each estimates a band of the photoelectron spectrum, without spin–orbit coupling, though beyond about 20 eV a real band often breaks up into satellites. Levels that DFT puts deeper than 40 eV only keep DFT's energies, and are marked so. A level's make-up is Löwdin's, in the free atoms' orbitals. Each spin has levels of its own, which only roughly stand for the ion's multiplets.", "dipole_and_polarisability": "ωB97M-V without its VV10 term, in PySCF, with all electrons in x2c-TZVPPall and diffuse functions. The polarisability is the electronic part alone, from the dipole in small static fields."}, "checks_against_measurements": ["On 1 measured peak cross section of a transition metal's compound, BEB on Hartree–Fock's levels is off by 0.30 Å² (2.0%), but that is too few to judge. BEB on G₀W₀'s levels is off by 9.7%.", "The rates, and the cross sections away from the peak, aren't checked.", "On 23 measured first photoelectron bands of transition metals' compounds (mostly closed shells), G₀W₀ is off by a mean of 0.25 eV (2.6%) and at most 0.7 eV, which passes the limit of 5% that was set beforehand. Their deeper levels aren't checked.", "On 16 measured polarisabilities (of hydrides, halides, three metallocenes and OsO4), ωB97M-V is off by a mean of 0.31 Å³ (3.6%), which passes the limit of 6% that was set beforehand, as do its trends. It had no case like this one, so this counts as unchecked."], "vertical_ionisation_energy_eV": {"ωB97M-V": 10.15, "PBE0-D3(BJ)": 9.73, "r²SCAN-D4": 9.42, "B2GP-PLYP-D3(BJ)": 9.9, "CCSD(T)": 9.9}, "Hartree–Fock_orbitals_[binding_eV,kinetic_eV,electrons]": [[11.1, 23.9, 4], [12.2, 23.3, 2], [12.2, 27.0, 2], [12.4, 23.8, 2], [12.8, 30.3, 1], [14.8, 27.1, 1], [15.4, 68.8, 2, "moved to the ionisation energy"], [17.0, 77.9, 2], [18.4, 63.1, 1], [18.4, 75.6, 2], [27.6, 14.3, 2], [29.0, 15.7, 2], [65.1, 65.8, 3], [71.5, 65.4, 3], [103.3, 43.6, 1], [108.5, 43.3, 1]], "BEB_cross_section_Å²": {"12 eV": 0.348, "15 eV": 2.16, "20 eV": 5.02, "30 eV": 8.62, "50 eV": 11.4, "70 eV": 11.8, "100 eV": 11.4, "200 eV": 8.98, "500 eV": 5.27, "1000 eV": 3.2}, "its_peak": {"eV": 70, "Å²": 11.8}, "BEB_rate_coefficient_for_Maxwellian_electrons_m³_per_s": {"kT = 2 eV": {"value": 2.9e-16, "with_the_methods'_highest_and_lowest_ionisation_energies": [2.9e-16, 3.3e-16]}, "kT = 3 eV": {"value": 2.6e-15, "with_the_methods'_highest_and_lowest_ionisation_energies": [2.6e-15, 2.8e-15]}, "kT = 5 eV": {"value": 1.7e-14, "with_the_methods'_highest_and_lowest_ionisation_energies": [1.7e-14, 1.8e-14]}, "kT = 10 eV": {"value": 8.8e-14, "with_the_methods'_highest_and_lowest_ionisation_energies": [8.8e-14, 9e-14]}}, "on_G₀W₀'s_levels": {"G₀W₀_levels_[binding_eV,kinetic_eV,electrons,make-up]": [[10.4, 43.1, 2, "53% Br 4p, 45% Rh 4d"], [10.5, 37.0, 2, "59% Br 4p, 22% Cl 3p"], [10.8, 42.5, 3, "38% Rh 4d, 31% Cl 3p"], [11.8, 23.3, 1, "59% Br 4p, 38% Cl 3p"], [11.8, 23.6, 2, "62% Cl 3p, 34% Br 4p"], [12.0, 75.8, 2, "99% Rh 4d"], [12.1, 36.3, 2, "48% Cl 3p, 38% Rh 4d"], [12.2, 24.9, 1, "49% Cl 3p, 46% Br 4p"], [14.0, 31.3, 1, "45% Cl 3p, 24% Br 4p"], [14.0, 60.4, 2, "78% Rh 4d"], [15.1, 48.4, 1, "51% Rh 4d, 27% Cl 3p"], [24.0, 14.6, 2, "86% Br 4s"], [24.8, 15.7, 2, "81% Cl 3s"], [57.8, 65.7, 3, "100% Rh 4p", "DFT's"], [59.5, 65.6, 2, "100% Rh 4p", "DFT's"], [61.4, 65.7, 1, "99% Rh 4p", "DFT's"], [91.3, 44.0, 1, "99% Rh 4s", "DFT's"], [93.4, 44.0, 1, "99% Rh 4s", "DFT's"]], "BEB_cross_section_Å²": {"12 eV": 0.514, "15 eV": 2.6, "20 eV": 5.81, "30 eV": 9.77, "50 eV": 12.7, "70 eV": 13.2, "100 eV": 12.8, "200 eV": 10.1, "500 eV": 5.9, "1000 eV": 3.57}, "its_peak": {"eV": 70, "Å²": 13.2}, "BEB_rate_coefficient_for_Maxwellian_electrons_m³_per_s": {"kT = 2 eV": 3.7e-16, "kT = 3 eV": 3.2e-15, "kT = 5 eV": 2e-14, "kT = 10 eV": 1e-13}, "agreement": "Its first level, at 10.42 eV, is 2% above ωB97M-V's vertical ionisation energy without its spin–orbit shift. Its peak is 12% above that on Hartree–Fock's levels, and its rate at kT = 3 eV is 21% above theirs."}, "in_ωB97M-V": {"dipole_moment_D": 0.25, "mean_polarisability_Å³": 11.5}, "atoms_in_ωB97X-D3(BJ)_Å": "Rh 0.000 0.000 0.000; Cl -1.831 0.510 1.124; Br 1.939 -0.539 -1.188", "run_times": ["ωB97X-D3(BJ) relaxations of a neutral species, with its vibrations, and its single points in four functionals and with spin–orbit coupling, and its ions at that structure, its Hartree–Fock orbitals and its dipole in small fields, in PySCF (3 atoms): 922 s on 4 vCPUs (AMD EPYC).", "ωB97X-D3(BJ) single points of a neutral and its cation, with the neutral's Hartree–Fock orbitals and G0W0 levels, in PySCF (3 atoms): 94 s on 4 vCPUs (AMD EPYC)."]}